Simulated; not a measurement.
{"formula": "TiCuAuIn", "space_group": "F-43m", "property": "magnetic ground state among collinear orders", "method": {"name": "r²SCAN", "program": "dft", "known_error": "On metals with no moment on V to Ni or in an f shell in our tests, it told rightly whether a magnet has a net moment or is an antiferromagnet in 4 of 7, gave moments to 7 of 18 that have no magnetic order, and made weak magnets' moments several times too large. Its competing phases and elements may have used any of our builds. Put on one zero, their energies agreed within 0.13 meV per atom in nine of ten, but about one magnetic run in fifty ended in another state."}, "notes": ["The moments are spins alone, and a site's is that within a sphere whose radius is about 0.4 of its atom's shortest bond.", "The values with spin–orbit coupling rest on a further run, with no atom moved and the spins started along c. All the others leave it out."], "caution": "Some of these results are doubtful; see the notes after them.", "structure": {"cell": {"a": 6.433}, "sites": [["Ti", "4a", 0, 0, 0], ["Cu", "4c", 0.25, 0.25, 0.25], ["Au", "4d", 0.75, 0.75, 0.75], ["In", "4b", 0.5, 0.5, 0.5]], "relaxed_in": "r²SCAN", "starting_structure": "a calculated one from the Open Quantum Materials Database"}, "values": {"magnetic_order": "antiferromagnetic", "kind_of_order_is_decided_in_this_method": false, "net_moment_μB_per_formula_unit": 0.0, "site_moments_μB": {"Ti": [0.43, -0.43]}, "with_spin_orbit": {"sizes_of_spin_moments_μB": {"Ti": 0.45}}, "without_it_on_the_same_k_points": {"sizes_of_spin_moments_μB": {"Ti": 0.48}}, "list_of_orders": [{"order": "the ground state's order (spins opposed in 2/3 of the Ti–Ti pairs at 4.54 Å)", "energy_meV_per_magnetic_atom": -3.6}, {"order": "spins opposed in half of the Ti–Ti pairs at 4.54 Å", "energy_meV_per_magnetic_atom": -1.6}, {"order": "no moments", "energy_meV_per_magnetic_atom": 0}]}, "ground_state": {"method": "r²SCAN", "program": "dft", "energy_above_hull_meV_per_atom": 66}, "notes_on_the_results": {"notes": ["By their coarse meshes of k-points, the list's energies can be several meV off.", "The magnetic order is undecided, since the lowest states are too close to rank with confidence. The values are for one of them. Spins are opposed in 2/3 of the Ti–Ti pairs at 4.55 Å and in none at 6.43 Å. The spins form alternating (100) layers, 3.2 Å apart. Only some starts reach its moments, and DFT often gives such a metal moments that the real one lacks, so this one's may not be real.", "This is the lowest state found from six collinear starts. The list's distances and energies, per Ti, are from rougher runs with fewer k-points, on the structure relaxed from parallel spins. With the two compared states relaxed and with the full k-points, this state lies 3.1 meV per Ti below the state without moments.", "In its magnetic order, a distortion strains the crystal by up to 2.1%, which is averaged out in the structure that is given."]}}